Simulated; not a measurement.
{"reaction": "TiCpCl3 → TiCl3 + Cp", "what": "Loss of Cp from trichloro(cyclopentadienyl)titanium as a radical, in the gas", "ligands": {"Cp": "cyclopentadienyl"}, "about": "Each species is calculated as one uncharged molecule in vacuum, in its lowest form found, whatever its form in a real solid, liquid or vapour. Molecules are chosen to fill series, and some have never been made.", "series": ["Loss of Cp from MCpCl3 as a radical, in the gas", "Loss of X from TiCl3X as a radical, in the gas", "Loss of Cp from TiCpZ3 as a radical, in the gas"], "method": {"program": "The DFT code, in Gaussian basis sets, with all electrons and scalar relativity (X2C).", "structures": "Shapes, conformers and spins were searched with the learned potential OrbMol-v2. The lowest few of each spin were then relaxed in PBE0-D3(BJ), which also gave the harmonic vibrations. That used x2c-TZVPPall on C and H, and the energies' basis on other atoms.", "energies": "Single points on those structures, each with a search for lower electronic states, in x2c-TZVPPall (quadruple zeta from K on) with added diffuse functions, and with no counterpoise correction. Open shells are unrestricted, and so is a singlet where that lowers it. Each species has the spin that is lowest in ωB97M-V, which is the main method. ωB97M(2) is a double hybrid. Its second-order term can fail badly for a partly filled d shell, above all in the first row.", "CCSD(T)": "On restricted Hartree–Fock orbitals, in x2c-TZVPPall, plus MP2's change on going to x2c-QZVPPall with added diffuse functions. Hf to Hg instead have cc-pwCVTZ-PP and cc-pwCVQZ-PP, with core potentials. The valence is correlated, with any shells just under it, and the rest is frozen. It isn't extrapolated to a complete basis.", "thermal_terms": "An ideal gas at 1 bar, of rigid rotors with PBE0-D3(BJ)'s unscaled harmonic vibrations. The entropy of modes under about 100 cm⁻¹ is damped by Grimme's formula. Only one conformer counts, so entropies and free energies of floppy molecules are rough. All the methods share these terms, and the spin–orbit shift.", "charges_and_bond_orders": "Intrinsic charges and spin populations come from the DFT code's own form of intrinsic atomic orbitals, and bond orders are Wiberg–Mayer indices in similar orbitals.", "spin_orbit_coupling": "Only degenerate radicals' first-order lowering is counted, from their PBE0 orbitals, or for a free atom from the DFT code's built-in PBE atom."}, "check_against_measurements": "This reaction counts as unchecked, as the check had too few cases like it. On 30 measured transition metals' bond enthalpies (nearly all to F, Cl or methyl, and none of them to Zr or Hf), ωB97M-V is off by a mean of 18 kJ/mol (4.8%), and passes the marks that were set beforehand.", "check_of_the_search": "Of 139 random reactions that were searched again, with 2.5 times the effort and other random starts, 0 of 263 species and 2 of 32 saddles came out over 4 kJ/mol lower. The largest fall in a barrier was 41 kJ/mol (13%). The reaction enthalpies moved by a mean of 0.1 kJ/mol (0.04%). That leaves out 1 whose repeat hadn't ended.", "doubts": ["Some of these results are doubtful; see the notes after them."], "products_less_reactants": {"enthalpy_at_298_K_kJ_per_mol": {"ωB97M-V": 289.5, "PBE0-D3(BJ)": 301.6, "r²SCAN-D4": 314.2, "ωB97M(2)": 332.1, "CCSD(T)": 329.9}, "agreement": "The 5 values agree on its sign. They span 43 kJ/mol, or 15% of ωB97M-V's.", "its_parts_kJ_per_mol": {"ωB97M-V electronic energy": 305.3, "spin–orbit shift": 0.0, "PBE0-D3(BJ) zero-point energy": -20.3, "heating to 298 K": 4.5}, "PBE0-D3(BJ)_entropy_at_298_K_J_per_mol_K": 197, "ωB97M-V_Gibbs_energy_at_1_bar_kJ_per_mol": {"298 K": 231, "500 K": 192, "700 K": 154}, "D3(BJ)_dispersion's_part_of_PBE0's_value_kJ_per_mol": 23.1}, "the_broken_bond_in_PBE0-D3(BJ)": {"ligand": "Cp", "binds": "by 5 of its 5 possible donor atoms", "distances_Å": {"Ti–C": [2.338, 2.34, 2.347, 2.347, 2.35]}, "sum_of_those_bonds'_orders": 1.36, "ligand's_intrinsic_charge_e": -0.13, "ligand's_Bader_charge_e": -0.27, "electronic_energy_to_part_the_unrelaxed_fragments_kJ_per_mol": 387, "their_relaxation_afterwards_kJ_per_mol": {"the rest": -52, "the ligand": -16}}, "ceilings_on_the_rate": {"method": "A rough ceiling, as no path was searched: the equilibrium constant, times the rate at which the two products would rejoin if every collision of hard spheres 5 Å across did so, and at most kT/h. A barrier to rejoining, a change of spin or the need to line up makes the real rate lower, perhaps by powers of ten. It's the forward rate alone, in the high-pressure limit, so a small molecule at a reactor's pressure can be far slower, and a surface far faster. The rates aren't checked against measurements, and an error of 10 kJ/mol changes one 8-fold at 300 °C. The methods share their entropies, whose error can be tenfold too, and isn't in the spread.", "200 °C": {"log10_of_the_rate_per_s": {"ωB97M-V": -12.0, "PBE0-D3(BJ)": -13.3, "r²SCAN-D4": -14.7, "ωB97M(2)": -16.7, "CCSD(T)": -16.5}, "spread_across_methods_in_powers_of_ten": 4.7, "in_ωB97M-V": {"set_by": "the products' parting", "ΔH_kJ_per_mol": 289, "log10_of_the_prefactor_of_exp(−ΔH/RT)_per_s": 19.9}}, "300 °C": {"log10_of_the_rate_per_s": {"ωB97M-V": -6.5, "PBE0-D3(BJ)": -7.6, "r²SCAN-D4": -8.7, "ωB97M(2)": -10.4, "CCSD(T)": -10.2}, "spread_across_methods_in_powers_of_ten": 3.9, "in_ωB97M-V": {"set_by": "the products' parting", "ΔH_kJ_per_mol": 288, "log10_of_the_prefactor_of_exp(−ΔH/RT)_per_s": 19.8}}, "400 °C": {"log10_of_the_rate_per_s": {"ωB97M-V": -2.6, "PBE0-D3(BJ)": -3.6, "r²SCAN-D4": -4.6, "ωB97M(2)": -6.0, "CCSD(T)": -5.8}, "spread_across_methods_in_powers_of_ten": 3.3, "in_ωB97M-V": {"set_by": "the products' parting", "ΔH_kJ_per_mol": 288, "log10_of_the_prefactor_of_exp(−ΔH/RT)_per_s": 19.7}}}, "species": [{"species": "TiCpCl3", "name": "trichloro(cyclopentadienyl)titanium", "formula": "C5H5Cl3Ti", "spin": "singlet", "starts_relaxed": {"by the learned potential": 24, "by DFT, until clearly higher": 1}, "in_PBE0-D3(BJ)": {"bonds_to_the_centre": [{"ligand": "Cp", "count": 1, "binds": "by 5 of its 5 possible donor atoms", "distances_Å": {"Ti–C": [2.338, 2.34, 2.347, 2.347, 2.35]}, "sum_of_those_bonds'_orders": 1.36, "ligand's_intrinsic_charge_e": -0.13}, {"ligand": "Cl", "count": 3, "distances_Å": {"Ti–Cl": 2.213}, "bond_order": 0.97, "relaxed_force_constant_N_per_m": 217, "ligand's_intrinsic_charge_e": -0.35}], "angles_degrees": {"Cl–Ti–Cl": [104, 105], "Cl–Ti–Cp": [114, 115]}, "centre's_charge_e": {"intrinsic": 1.2, "Bader": 1.98}, "dipole_moment_D": 4.38, "highest_filled_level_eV": -7.89, "orbital_gap_eV": 5.03, "zero_point_energy_kJ_per_mol": 235.6, "entropy_at_298_K_J_per_mol_K": 422, "strongest_harmonic_infrared_bands_[cm⁻¹,km/mol]": [[447, 211], [465, 72], [851, 142], [1049, 22], [1490, 14]], "atoms_Å": "Ti 0.000 0.000 0.000; C 0.805 1.804 1.272; C -0.033 2.325 0.267; C 0.566 2.054 -0.984; C 1.763 1.356 -0.751; C 1.907 1.190 0.645; H 0.606 1.816 2.331; H -0.989 2.801 0.420; H 0.144 2.289 -1.948; H 2.424 0.960 -1.504; H 2.696 0.645 1.138; Cl -0.727 -0.764 1.945; Cl -1.822 0.064 -1.255; Cl 1.176 -1.688 -0.816"}}, {"species": "TiCl3", "name": "titanium trichloride", "formula": "Cl3Ti", "spin": "doublet", "⟨S²⟩_in_ωB97M-V": 0.753, "starts_relaxed": {"by the learned potential": 16, "by DFT, until clearly higher": 5}, "in_PBE0-D3(BJ)": {"bonds_to_the_centre": [{"ligand": "Cl", "count": 3, "distances_Å": {"Ti–Cl": 2.19}, "bond_order": 0.99, "relaxed_force_constant_N_per_m": 248, "ligand's_intrinsic_charge_e": -0.4}], "angles_degrees": {"Cl–Ti–Cl": [120]}, "centre's_charge_e": {"intrinsic": 1.18, "Bader": 1.81}, "centre's_intrinsic_spin_population": 1.08, "dipole_moment_D": 0.0, "highest_filled_level_eV": -7.67, "orbital_gap_eV": 4.49, "zero_point_energy_kJ_per_mol": 9.9, "entropy_at_298_K_J_per_mol_K": 333, "strongest_harmonic_infrared_bands_[cm⁻¹,km/mol]": [[503, 340]], "atoms_Å": "Ti 0.000 0.000 0.000; Cl 0.498 -2.129 0.122; Cl -1.982 0.623 -0.694; Cl 1.484 1.506 0.572"}}, {"species": "Cp", "name": "cyclopentadienyl radical", "formula": "C5H5", "smiles": "[CH]1C=CC=C1", "spin": "doublet", "⟨S²⟩_in_ωB97M-V": 0.767}], "notes_on_the_results": {"doubts": ["ωB97M-V's reaction energy is 40 kJ/mol below CCSD(T)'s 346 (both electronic), so the main value is unsure."]}, "run_times": ["search over shapes, conformers and spins, with the learned potential OrbMol-v2, 3 runs (4 to 14 atoms): 17 to 67 s each on 4 vCPUs (AMD EPYC).", "PBE0-D3(BJ) relaxations and vibrations, in the DFT code (14 atoms): 200 s on 8 vCPUs (AMD EPYC).", "single points in four functionals, with PBE0's charges and bond orders, in the DFT code (14 atoms): 165 s on 8 vCPUs (AMD EPYC).", "PBE0-D3(BJ) relaxations and vibrations, in the DFT code, 2 runs (4 to 10 atoms): 28 to 280 s each on 4 vCPUs (AMD EPYC).", "single points in four functionals, with PBE0's charges and bond orders, in the DFT code, 2 runs (4 to 10 atoms): 54 to 59 s each on 4 vCPUs (AMD EPYC).", "CCSD(T) in a triple-zeta basis, and MP2 in a quadruple-zeta one, in the DFT code (14 atoms): 487 s on 16 vCPUs (AMD EPYC).", "CCSD(T) in a triple-zeta basis, and MP2 in a quadruple-zeta one, in the DFT code, 2 runs (4 to 10 atoms): 66 to 104 s each on 8 vCPUs (AMD EPYC).", "PBE0-D3(BJ) single points of the two unrelaxed fragments, in the DFT code (4 atoms): 14 s on 4 vCPUs (AMD EPYC)."]}